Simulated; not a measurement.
{"material": "Al0.75Sc0.25N with La on 4.17% of the cation sites, stress-free", "series": ["Wurtzites with 2 La on cation sites, in a cell of 48 formula units, stress-free: the host changes", "Al0.75Sc0.25N with 2 X on cation sites, in a cell of 48 formula units, stress-free: the element X changes", "Al0.75Sc0.25N with n La on cation sites, in a cell of 48 formula units, stress-free: the number n changes"], "method": "Plane-wave PAW DFT in our DFT code, with static nuclei, in a neutral periodic cell of 48 formula units, Al34Sc12La2N48. Structures were searched with the learned potential PET-MAD, which also proposed the steps, and relaxed on r²SCAN+rVV10's forces at the k-point (¼, ¼, ¼). Values in r²SCAN, PBEsol and LDA are each relaxed again in that functional, on its own lattice, and HSE06's are single points on the r²SCAN+rVV10 structures. Energies, gaps and charges are taken on four k-points that include Γ, after a search for lower electronic states, which also tries spin in the main method, and in the others if the gap is narrow. A gap is between the last filled and the first empty level there, a defect's included. The smooth cutoff is centred at 570 eV, or 510 eV in HSE06. The cell's size and c/a are free, and it keeps its hexagonal or cubic shape. The cations are in one fixed quasi-random arrangement. Coordinations are Hoppe's effective ones, with their weighted bond lengths. The layered structure is the wurtzite's own cell, relaxed with each column's mean buckling held at zero, so it needn't be a minimum. Rock salt and zinc blende have a quasi-random arrangement of their own. Two cells' levels are lined up by the mean electrostatic potential at their N atoms. There is no vibrational, surface or interface energy.", "known_errors": ["The checks against measurements give mean differences, for r²SCAN+rVV10 unless another method is named. Our marks were set beforehand. A value's is in brackets, and changes between compositions or stresses have to be within 50% of their size, with 80% going the right way.", "The lattice constant a, against AlScN and GaScN films: 0.8% off on 13 values (mark 1%); the changes are 31% off; 9 of 9 go the right way. This met our marks.", "The ratio c/a, against AlScN, AlBN, GaScN and ZnMgO films: 0.9% off on 20 values (mark 1.5%); the changes are 33% off; 12 of 12 go the right way. This met our marks.", "The HSE06 gap, against AlScN, AlBN, AlYN and ZnMgO films: 12% off on 13 values (mark 10%); the changes are 39% off; 7 of 8 go the right way. This missed our marks.", "The dopant's share past which rock salt is lower than wurtzite, against where it first appears in films: 33% off on 4 values (mark 25%). This missed our marks. It's 49% against 35 to 40% in AlScN, 37% against 58% in ZnMgO, and 19% against 30% in AlCrN.", "Other dopants weren't checked, nor the effects of vacancies or strain.", "VASP's r²SCAN+rVV10 differs by 1% on 7 energies (of 339 meV per formula unit on average).", "In undoped crystals, on 33 energies (of 350 meV per formula unit on average), the differences from the RPA are 3% for r²SCAN+rVV10, 5% for r²SCAN, 9% for PBEsol, 6% for LDA and 4% for HSE06.", "A doped cell's stress-free phases are searched twice, the second time harder. So a lower form may remain.", "Another quasi-random arrangement of the dopants changed 36 energies between phases by 5% on average, and 27 meV per formula unit at most."], "energy_over_the_wurtzite_phase_meV_per_formula_unit": {"layered hexagonal (held flat)": {"r²SCAN+rVV10": 174.4, "r²SCAN": 183.6, "PBEsol": 129.7, "LDA": 125.8, "HSE06": 169.1, "methods_agree_on_the_sign": "yes"}, "rock salt": {"r²SCAN+rVV10": 281.4, "r²SCAN": 324.0, "PBEsol": 188.8, "LDA": 175.4, "HSE06": 286.0, "methods_agree_on_the_sign": "yes"}, "zinc blende": {"r²SCAN+rVV10": 112.3, "r²SCAN": 111.3, "PBEsol": 104.9, "LDA": 108.3, "HSE06": 116.2, "methods_agree_on_the_sign": "yes"}}, "lowest_of_these": {"r²SCAN+rVV10": "wurtzite", "r²SCAN": "wurtzite", "PBEsol": "wurtzite", "LDA": "wurtzite", "HSE06": "wurtzite"}, "changes": {"from": "AlN with Sc on 25% of the cation sites, stress-free", "the layered hexagonal (held flat) phase's energy over the wurtzite phase's, in meV per formula unit": {"r²SCAN+rVV10": 62.8, "r²SCAN": 61.3, "PBEsol": 54.9, "LDA": 59.4, "HSE06": 59.4, "methods_agree_on_the_sign": "yes"}, "the rock salt phase's energy over the wurtzite phase's, in meV per formula unit": {"r²SCAN+rVV10": 123.7, "r²SCAN": 121.6, "PBEsol": 114.3, "LDA": 122.0, "HSE06": 125.7, "methods_agree_on_the_sign": "yes"}, "the zinc blende phase's energy over the wurtzite phase's, in meV per formula unit": {"r²SCAN+rVV10": 12.5, "r²SCAN": 12.4, "PBEsol": 11.5, "LDA": 11.8, "HSE06": 12.5, "methods_agree_on_the_sign": "yes"}, "the wurtzite phase's gap, in eV": {"r²SCAN+rVV10": -0.56, "r²SCAN": -0.57, "PBEsol": -0.51, "LDA": -0.5, "HSE06": -0.56, "methods_agree_on_the_sign": "yes"}, "the wurtzite phase's last filled and first empty levels, in eV": {"HSE06": [0.41, -0.15]}}, "phases": {"wurtzite": {"search": "PET-MAD relaxed 51 starts, of which 51 kept this phase, and r²SCAN+rVV10 refined 2.", "r²SCAN+rVV10": {"a_A": 3.252, "c_A": 5.063, "c_over_a": 1.557, "mean_u": 0.3906, "least_and_most_buckling_of_a_column_A": [0.19, 0.68], "volume_per_cation_site_A3": 23.18, "by_element": {"Al": {"coordination": 4.0, "bond_A": 1.907, "bader_charge_e": 2.49}, "Sc": {"coordination": 4.0, "bond_A": 2.085, "bader_charge_e": 1.89}, "La": {"coordination": 4.0, "bond_A": 2.317, "bader_charge_e": 1.8}, "N": {"coordination": 3.7, "bond_A": 1.939, "bader_charge_e": -2.31}}}, "r²SCAN": {"a_A": 3.256, "c_A": 5.075}, "PBEsol": {"a_A": 3.257, "c_A": 5.051}, "LDA": {"a_A": 3.233, "c_A": 5.004}, "gap_eV": {"r²SCAN+rVV10": 3.37, "r²SCAN": 3.4, "PBEsol": 2.92, "LDA": 2.9, "HSE06": 4.25}}, "layered hexagonal (held flat)": {"r²SCAN+rVV10": {"a_A": 3.442, "c_A": 4.324, "c_over_a": 1.256, "mean_u": 0.5, "least_and_most_buckling_of_a_column_A": [0.0, 0.0], "volume_per_cation_site_A3": 22.18, "by_element": {"Al": {"coordination": 4.4, "bond_A": 1.967, "bader_charge_e": 2.5}, "Sc": {"coordination": 4.8, "bond_A": 2.115, "bader_charge_e": 1.89}, "La": {"coordination": 4.9, "bond_A": 2.319, "bader_charge_e": 1.78}, "N": {"coordination": 4.3, "bond_A": 2.003, "bader_charge_e": -2.32}}}, "r²SCAN": {"a_A": 3.446, "c_A": 4.333}, "PBEsol": {"a_A": 3.449, "c_A": 4.308}, "LDA": {"a_A": 3.423, "c_A": 4.267}, "gap_eV": {"r²SCAN+rVV10": 2.21, "r²SCAN": 2.22, "PBEsol": 1.81, "LDA": 1.77, "HSE06": 3.04}, "last_filled_and_first_empty_levels'_shifts_from_the_wurtzite_phase_eV": {"HSE06": [0.92, -0.29]}}, "rock salt": {"search": "PET-MAD relaxed 51 starts, of which 51 kept this phase, and r²SCAN+rVV10 refined 2.", "r²SCAN+rVV10": {"a_A": 4.248, "volume_per_cation_site_A3": 19.17, "by_element": {"Al": {"coordination": 5.6, "bond_A": 2.059, "bader_charge_e": 2.52}, "Sc": {"coordination": 5.8, "bond_A": 2.175, "bader_charge_e": 1.89}, "La": {"coordination": 5.9, "bond_A": 2.327, "bader_charge_e": 1.75}, "N": {"coordination": 5.4, "bond_A": 2.087, "bader_charge_e": -2.33}}}, "r²SCAN": {"a_A": 4.256}, "PBEsol": {"a_A": 4.246}, "LDA": {"a_A": 4.211}, "gap_eV": {"r²SCAN+rVV10": 1.57, "r²SCAN": 1.64, "PBEsol": 1.05, "LDA": 0.98, "HSE06": 2.45}, "last_filled_and_first_empty_levels'_shifts_from_the_wurtzite_phase_eV": {"HSE06": [1.06, -0.74]}}, "zinc blende": {"search": "PET-MAD relaxed 51 starts, of which 51 kept this phase, and r²SCAN+rVV10 refined 2.", "r²SCAN+rVV10": {"a_A": 4.538, "volume_per_cation_site_A3": 23.36, "by_element": {"Al": {"coordination": 4.0, "bond_A": 1.913, "bader_charge_e": 2.48}, "Sc": {"coordination": 4.0, "bond_A": 2.073, "bader_charge_e": 1.86}, "La": {"coordination": 4.0, "bond_A": 2.308, "bader_charge_e": 1.78}, "N": {"coordination": 3.7, "bond_A": 1.944, "bader_charge_e": -2.3}}}, "r²SCAN": {"a_A": 4.545}, "PBEsol": {"a_A": 4.541}, "LDA": {"a_A": 4.504}, "gap_eV": {"r²SCAN+rVV10": 2.83, "r²SCAN": 2.86, "PBEsol": 2.41, "LDA": 2.39, "HSE06": 3.62}, "last_filled_and_first_empty_levels'_shifts_from_the_wurtzite_phase_eV": {"HSE06": [-0.01, -0.64]}}}, "r²SCAN+rVV10_structure_of_the_wurtzite_phase": {"cell_A": [[9.756, 0.0, 0.0], [0.0, 11.265, 0.0], [0.0, 0.0, 10.126]], "fractional_positions": {"Al": "0.9988 0.0046 0.9998; 0.1627 0.2505 0.0013; 0.0030 0.1608 0.2515; 0.1651 0.4035 0.2507; 0.9954 0.9982 0.5000; 0.1537 0.2527 0.5019; 0.9974 0.1570 0.7493; 0.1630 0.4144 0.7549; 0.0015 0.4941 0.0055; 0.1645 0.9266 0.2538; 0.9994 0.4979 0.5116; 0.1607 0.7550 0.5209; 0.9955 0.6672 0.7477; 0.1636 0.9238 0.7483; 0.3335 0.1756 0.2630; 0.5006 0.4117 0.2562; 0.5108 0.2499 0.4995; 0.3328 0.4950 0.0084; 0.5018 0.7498 0.9959; 0.5059 0.9242 0.2566; 0.5089 0.7540 0.5055; 0.5006 0.9151 0.7460; 0.8363 0.2424 0.0123; 0.6651 0.1618 0.2583; 0.6725 0.9966 0.5033; 0.8351 0.2385 0.4955; 0.6741 0.1524 0.7438; 0.6616 0.5056 0.0118; 0.8321 0.7527 0.9901; 0.8307 0.9276 0.2515; 0.6690 0.5056 0.4983; 0.8312 0.7523 0.5152; 0.6669 0.6764 0.7532; 0.8399 0.9164 0.7480", "Sc": "0.1647 0.7557 0.9732; 0.3305 0.0021 0.0080; 0.5058 0.2525 0.0001; 0.3328 0.9972 0.4816; 0.3300 0.1679 0.7338; 0.4984 0.4180 0.7441; 0.3376 0.6758 0.2406; 0.3280 0.4956 0.4852; 0.3391 0.6630 0.7408; 0.6726 0.9944 0.9929; 0.8315 0.4078 0.2383; 0.6636 0.6793 0.2441", "La": "0.0042 0.6771 0.2540; 0.8274 0.4037 0.7537", "N": "0.0004 0.0016 0.1911; 0.1669 0.2425 0.1930; 0.0017 0.1602 0.4383; 0.1459 0.4097 0.4367; 0.0020 0.9975 0.6874; 0.1430 0.2555 0.6899; 0.9978 0.1698 0.9422; 0.1662 0.4145 0.9451; 0.0148 0.4823 0.1870; 0.1873 0.7812 0.1724; 0.9979 0.6669 0.4846; 0.1467 0.9072 0.4401; 0.0196 0.5092 0.6963; 0.1570 0.7592 0.7129; 0.9842 0.6543 0.9437; 0.1562 0.9353 0.9320; 0.3353 0.0099 0.2280; 0.5025 0.2476 0.2086; 0.3308 0.1861 0.4554; 0.5162 0.4117 0.4444; 0.3332 0.9879 0.6898; 0.5212 0.2412 0.6878; 0.3246 0.1755 0.9411; 0.5016 0.4285 0.9509; 0.3310 0.4847 0.2038; 0.4992 0.7728 0.1816; 0.3312 0.6838 0.4602; 0.5184 0.9114 0.4421; 0.3185 0.4869 0.6873; 0.5132 0.7584 0.6908; 0.3457 0.6558 0.9526; 0.4959 0.9070 0.9325; 0.6647 0.0050 0.2002; 0.8330 0.2273 0.1980; 0.6678 0.1599 0.4441; 0.8334 0.4132 0.4633; 0.6688 0.9911 0.6950; 0.8356 0.2119 0.6764; 0.6836 0.1702 0.9313; 0.8278 0.4124 0.9917; 0.6498 0.5017 0.1965; 0.8204 0.7782 0.1727; 0.6723 0.6709 0.4494; 0.8345 0.9147 0.4437; 0.6509 0.5256 0.6821; 0.8321 0.7534 0.7019; 0.6673 0.6677 0.9453; 0.8511 0.9130 0.9330"}}, "run_times": ["one phase's search with PET-MAD, and its r²SCAN+rVV10 relaxations in our DFT code, 6 runs (96 atoms): 146 to 259 s each on 8 vCPUs (AMD EPYC).", "one route's r²SCAN+rVV10 relaxations and elastic bands in our DFT code, with starts and steps from PET-MAD (96 atoms): 834 s on 8 vCPUs (AMD EPYC).", "r²SCAN+rVV10 single points in our DFT code, with a search for lower electronic states and Bader charges (96 atoms): 533 s on 16 vCPUs (AMD EPYC).", "the phases, bands and saddle relaxed again in r²SCAN, in our DFT code, with steps from PET-MAD (96 atoms): 887 s on 8 vCPUs (AMD EPYC).", "r²SCAN single points in our DFT code, with a search for lower electronic states (96 atoms): 138 s on 16 vCPUs (AMD EPYC).", "the phases, bands and saddle relaxed again in PBEsol, in our DFT code, with steps from PET-MAD (96 atoms): 776 s on 8 vCPUs (AMD EPYC).", "PBEsol single points in our DFT code, with a search for lower electronic states (96 atoms): 62 s on 16 vCPUs (AMD EPYC).", "the phases, bands and saddle relaxed again in LDA, in our DFT code, with steps from PET-MAD (96 atoms): 491 s on 8 vCPUs (AMD EPYC).", "LDA single points in our DFT code, with a search for lower electronic states (96 atoms): 55 s on 16 vCPUs (AMD EPYC).", "HSE06 single points in our DFT code, with a search for lower electronic states (96 atoms): 52 s on one H200."]}